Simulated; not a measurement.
{"formula": "Rb3NaCo2Cl8", "space_group": "P-3m1", "property": "orbital make-up of the electronic states", "method": {"name": "r²SCAN+U+rVV10 (U = 2.3 eV on Co), with Löwdin's projections of the states", "program": "our DFT code", "known_error": "In our tests on eleven compounds of Cr to Ni, VASP's U, which acts on other orbitals than our DFT code's, gave the d states 1 to 9 points more of the valence edge, in one made the lowest empty state another band's, and moved the d states' centre up by up to 0.4 eV and the anion's p down by up to 0.6 in the five where those were compared, while another choice of orbitals often changes a share by 10 to 60% of itself."}, "notes": ["Our DFT code projects the states on free atoms' orbitals, made orthogonal by Löwdin's method, and our own script averages over energy, so counts and shares are approximate.", "A shell's centre is the mean energy of the middle 80% of its filled states, over all its element's atoms, and its marks are the means around their 10% and 90% points. Its count includes its share of the bonds, so a formally empty shell has one too.", "Energies are from the valence-band top, and states are counted down to −12 eV, or −17 for Rb 4p and Cl 3p. A shell may have gaps between its marks, so its centre is a mean and needn't be a level. Weight in a distant band can pull a mark far out, and the centre too.", "The U lowers the filled states of the shell that it acts on and raises the empty ones, so these figures depend on its size.", "The shares of the highest filled and the lowest empty state are means over any states that are degenerate with them. Those within 0.3 eV can differ, since a flatter band nearby can outweigh that state.", "The rest of the states lies in shells that aren't named, such as most elements' outer s, or in no orbital, as between the atoms. Most metals' empty p shells aren't projected on, so their neighbours' counts and shares take in part of that weight.", "These states are calculated without spin–orbit coupling, which would split Rb 4p.", "The remaining notes are on the crystal's structure and ground state.", "In our tests on five chlorides and bromides, the gap in r²SCAN with a U was up to 1.5 eV too narrow.", "r²SCAN+U+rVV10 can choose the wrong magnetic order, or give one to a crystal that really has none."], "caution": "The crystal's structure or ground state is in some doubt; see the notes after the results.", "structure": {"cell": {"a": 7.13, "c": 9.104}, "sites": [["Rb", "1a", 0, 0, 0], ["Rb", "2d", "1/3", "2/3", 0.3794], ["Na", "1b", 0, 0, 0.5], ["Co", "2d", "1/3", "2/3", 0.7951], ["Cl", "2d", "1/3", "2/3", 0.039], ["Cl", "6i", 0.1663, 0.8337, 0.6896]], "relaxed_in": "r²SCAN+U+rVV10 (U = 2.3 eV on Co)", "starting_structure": "a calculated one from the Alexandria database"}, "values": {"filled_shells": {"Rb 4p": {"electrons_per_atom": 6.0, "centre_eV": -9.09, "lower_mark_eV": -9.1, "upper_mark_eV": -9.0}, "Co 3d": {"electrons_per_atom": 7.2, "centre_eV": -2.68, "lower_mark_eV": -4.5, "upper_mark_eV": -0.2}, "Cl 3p": {"electrons_per_atom": 5.7, "centre_eV": -1.65, "lower_mark_eV": -3.3, "upper_mark_eV": -0.5}}, "shares_within_0.3_eV_of_the_valence_band_top_percent": {"Cl 3p": 51, "Co 3d": 48, "the rest": 1}, "shares_within_0.3_eV_of_the_conduction_band_bottom_percent": {"Co 3d": 84, "Cl 3p": 10, "the rest": 7}, "shares_of_the_highest_filled_state_percent": {"Cl 3p": 51, "Co 3d": 49, "the rest": 1}, "shares_of_the_lowest_empty_state_percent": {"Co 3d": 82, "Cl 3p": 9, "the rest": 9}}, "ground_state": {"method": "r²SCAN+U+rVV10", "program": "our DFT code", "energy_above_hull_meV_per_atom": 29, "magnetic_order": "antiferromagnetic"}, "notes_on_the_results": {"notes": ["The highest energy at which Rb 4p holds most of the states is −9.01 eV, and the next band begins 4.40 eV above that.", "The remaining notes are on the crystal's structure and ground state.", "The electrons with a U may settle in several states, and this is the lowest that a search found in this cell."]}, "run_times": {"this_property": ["Our DFT code, r²SCAN+U+rVV10 single point with density of states (28 atoms, 36 k-points, 240-point k-mesh for the density of states, spin-polarised): 3.1 min on 16 vCPUs (Intel Xeon)."]}}